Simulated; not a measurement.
{"series": "Mn in place of Si at the interfaces of NiSi2 (fluorite)", "what_changes": "the other material or the faces that meet", "about": "These values are gathered from the members' own records, and the series may have further members that aren't given here. A pair of members is compared in the methods that have both. The methods disagree on it if two put it in opposite orders, each by more than any stated margin, and it's otherwise too close to tell if one is within that margin. Signs are counted likewise. A percentage is null where the mean size is within the margin. Agreement between methods doesn't show that they're right.", "quantities": [{"quantity": "segregation energy, in eV: the guest's lowest form at the interface less its lowest in the bulk, so negative where it's bound", "methods_and_checks": ["r²SCAN relaxations, from a learned potential's search, with the other methods as single points on those structures, scaled to their own lattices. They're at 0 K, with one guest in a small periodic cell. A guest is kept to its named sort of site, in the bulk too, though it may prefer another. In our tests on 6 cases at interfaces, twice the area moved the lowest segregation energy by 0.04 eV on average (8% of the mean size, and at most 0.11 eV), and the change in the work of separation by 0.07 eV on average (8% of the mean size, and at most 0.18 eV). Harder searches on other potentials found a form over 0.05 eV lower, in the bulk or at the interface, in none of 20 random cases, and on the faces in 4 of 20. None of those tests had a compound wire or SiO2. Too few measurements could be compared to pass or fail our segregation energies at interfaces. Against the only one, a loosely measured enthalpy at Al's interface with Al₂O₃, r²SCAN bound the guest too weakly, by 57% of the measured size."], "members": [{"member": "coincidence interface of Si-terminated NiSi2(111) with Ti-terminated TiN(111)", "r²SCAN": 0.24, "PBEsol": -0.11, "RPBE": -0.11}, {"member": "coincidence interface of Si-terminated NiSi2(111) with O-terminated α-quartz SiO2(0001)", "note": "The clean interface already has Ni on a site of the crystal's Si (4.9 Å from the plane). Sites here are named by their atoms in the clean cell. So a guest or vacancy in such an atom's place is really on the other sublattice, and its binding includes that antisite's removal, while the other element in its place restores the crystal's order.", "r²SCAN": 0.54, "PBEsol": 0.33, "RPBE": 0.23}], "agreement": {"margin": 0.05, "PBEsol against r²SCAN": {"on_each_member's_sign": {"agree": 1, "disagree": 1}, "on_each_pair's_order": {"agree": 1, "disagree": 0}, "mean_difference": -0.28, "mean_absolute_difference_as_percent_of_the_mean_size": 71.8, "mean_absolute_difference_in_changes_between_members_as_percent_of_their_mean_size": 46.7}, "RPBE against r²SCAN": {"on_each_member's_sign": {"agree": 1, "disagree": 1}, "on_each_pair's_order": {"agree": 1, "disagree": 0}, "mean_difference": -0.33, "mean_absolute_difference_as_percent_of_the_mean_size": 84.6, "mean_absolute_difference_in_changes_between_members_as_percent_of_their_mean_size": 13.3}}}, {"quantity": "change in the ideal work of separation, in eV for each guest, when the interface is parted into two free faces, with the guest on the face of the wire", "methods_and_checks": ["r²SCAN relaxations, from a learned potential's search, with the other methods as single points on those structures, scaled to their own lattices. They're at 0 K, with one guest in a small periodic cell. A guest is kept to its named sort of site, in the bulk too, though it may prefer another. In our tests on 6 cases at interfaces, twice the area moved the lowest segregation energy by 0.04 eV on average (8% of the mean size, and at most 0.11 eV), and the change in the work of separation by 0.07 eV on average (8% of the mean size, and at most 0.18 eV). Harder searches on other potentials found a form over 0.05 eV lower, in the bulk or at the interface, in none of 20 random cases, and on the faces in 4 of 20. None of those tests had a compound wire or SiO2. This sort missed its lab check, of the sign of a guest's effect on adhesion. With the guest in the lowest form that counted on either face, r²SCAN (in some cases r²SCAN+rVV10) had the right sign in 12 of 13 cases where it lowers a measured adhesion, and in 6 of 11 where it raises one (3 of 11 before we found values on oxides' faces unsound, and stopped counting them). With the guest kept on the wire's face those were 9 of 13 and 9 of 11. Most of the measurements are loose, and a bare face can be far more reactive than a real one."], "members": [{"member": "coincidence interface of Si-terminated NiSi2(111) with Ti-terminated TiN(111)", "r²SCAN": 0.37, "PBEsol": 0.52, "RPBE": 0.48}, {"member": "coincidence interface of Si-terminated NiSi2(111) with O-terminated α-quartz SiO2(0001)", "note": "The clean NiSi2 parts more easily within itself, so this isn't where the joint would break, and its own atoms may also gain by staying on the other face. The bare oxygen-rich face is far more reactive than a real one, and the lowest way of pairing its oxygens wasn't searched for. The clean interface already has Ni on a site of the crystal's Si (4.9 Å from the plane). Sites here are named by their atoms in the clean cell. So a guest or vacancy in such an atom's place is really on the other sublattice, and its binding includes that antisite's removal, while the other element in its place restores the crystal's order.", "r²SCAN": -0.52, "PBEsol": -0.73, "RPBE": -0.44}], "agreement": {"margin": 0.05, "PBEsol against r²SCAN": {"on_each_member's_sign": {"agree": 2, "disagree": 0}, "on_each_pair's_order": {"agree": 1, "disagree": 0}, "mean_difference": -0.03, "mean_absolute_difference_as_percent_of_the_mean_size": 40.4, "mean_absolute_difference_in_changes_between_members_as_percent_of_their_mean_size": 40.4}, "RPBE against r²SCAN": {"on_each_member's_sign": {"agree": 2, "disagree": 0}, "on_each_pair's_order": {"agree": 1, "disagree": 0}, "mean_difference": 0.095, "mean_absolute_difference_as_percent_of_the_mean_size": 21.3, "mean_absolute_difference_in_changes_between_members_as_percent_of_their_mean_size": 3.4}}}]}